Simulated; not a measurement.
{"material": "amorphous Be₀.₆Nb₀.₄O₁.₆ on GaN", "family": "amorphous insulators on GaN and silicon carbide", "design": {"channel": "GaN", "host": "Be", "guest": "Nb", "share": 0.4, "nitrogen": 0}, "what": "band alignment of amorphous Be₀.₆Nb₀.₄O₁.₆ on GaN(0001)", "method": "The line-up is the mean of 10 stacks in r²SCAN, and the insulator's edges are the median of 6 vibrating cells in dielectric-dependent PBE0. All were quenched with the learned potential PET-MAD. The channel's edges are HSE06's, with spin–orbit coupling. The code is our DFT code, but for the channel's lattice and spin–orbit shift and the permittivity, which are VASP's. The interfaces are abrupt, with no interlayer. A stack has a gap if r²SCAN gives it over 0.3 eV at its one k-point. The others are averaged in, and the barriers are unsound if they are the majority. The optical permittivity is from r²SCAN in VASP.", "check_against_measurements": {"summary": "Barriers for holes were compared with 18 photoemission values from three groups, mostly of simple oxides on GaN. A change of insulator within one group's values was 0.63 eV off, against 1.03 eV for predicting no change, but among the metal oxides alone it was hardly better than predicting no change. Barriers for electrons failed the same check (1.6 eV off, no better than no change), and oxynitrides, the interface's own dipole and the other properties are unchecked.", "properties": {"barrier for holes": {"bar": "missed, with an error in a change of 0.63 eV, where 0.5 was allowed and predicting no change gives 1.03", "least_change_taken_as_resolved": "0.65 eV"}}, "failed": {"barrier for electrons": "an error in a change of 1.63 eV, against a bar of 0.50 and 1.60 for predicting no change"}}, "known_limit": "Against 12 measured cases on GaN and SiC, ten of this method's conduction edges were within about 0.8 eV, as often high as low. MgO's was about 3 eV too low, and that of an oxide of Al and Ti 1.5 eV too high. So a change in the barrier for electrons between insulators was no better than predicting none.", "caveats": ["By our own rule, a cell is partly crystallised if its cations' strongest Bragg peak is over half a perfect crystal's. Glassy ones have 0.15 to 0.4 of it, and some lie between.", "The hybrid's gaps of these glasses can miss those of real films by about 2 eV either way. Silica's is 9.9 eV against a measured 8.9 (Afanas'ev and Stesmans, 2000), and MgO's barriers on GaN are 2.3 eV for holes and 0.1 for electrons, against a measured 1.2 and 2.8 (Supardan and colleagues, 2019)."], "percent_of_stacks_with_a_gap": 100.0, "channel_gap_ev": 3.154, "values": {"electron_barrier_ev": 1.313, "hole_barrier_ev": 1.421, "insulator_gap_ev": 5.888, "density_g_cm3": 3.316, "optical_permittivity": 3.282}, "standard_errors_of_sampling": {"electron_barrier_ev": 0.141, "hole_barrier_ev": 0.128, "insulator_gap_ev": 0.239, "density_g_cm3": 0.079, "optical_permittivity": 0.086}, "partly_crystallised_but_counted_with_the_rest": {"stacks": "0 of 10", "cells_of_the_glass": "0 of 6"}, "definitions": "The barrier for holes is the channel's valence edge less the insulator's, and that for electrons is the insulator's conduction edge less the channel's. By our own rule, the glass's valence edge passes over one filled level for every 20 anions, which in oxides usually puts it 0.2 to 0.7 eV under the highest, and with nitrogen can put it further. Its conduction edge passes over up to as many empty levels that are spread over fewer than ten atoms.", "run_times": ["r²SCAN and HSE06 on the channel's crystal in our DFT code (4 atoms): 11 s on 16 vCPUs (Intel Xeon).", "melt, quench and vibrations of the glass with PET-MAD, 6 runs (117 atoms): 2,895 to 3,634 s each on 4 vCPUs (AMD EPYC).", "r²SCAN relaxation of the glass in our DFT code, 6 runs (117 atoms): 125 to 491 s each on 16 vCPUs (AMD EPYC).", "levels of the glass in our DFT code, once with HSE06 and twice with dielectric-dependent PBE0, 6 runs (117 atoms): 231 to 994 s each on 16 vCPUs (AMD EPYC, Intel Xeon).", "melt and quench of the insulator on the channel with PET-MAD, 10 runs (307 atoms): 1,601 to 3,157 s each on 16 vCPUs (AMD EPYC).", "r²SCAN relaxation of the stack in our DFT code, 10 runs (397 atoms): 401 to 808 s each on 16 vCPUs (AMD EPYC)."]}